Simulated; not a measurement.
{"formula": "C2H5N4O3PZn", "space_group": "C2/c", "property": "band gap under pressure", "method": {"name": "r²SCAN+rVV10, from cells of slightly less and more volume with the shape and atoms relaxed, at 0 K", "program": "dft", "known_error": "In our tests of r²SCAN on nine mostly stiff crystals without moments, the gap's dE/d ln V was on average 1.0 eV from the measured one and its dE/dP 7 meV per GPa, though a soft crystal's error per GPa can be many times that."}, "notes": ["Its molecules, chains or layers are only weakly bound to one another, so the modulus, and any slope per GPa, is rough.", "The remaining notes are on the crystal's structure and ground state.", "The gap in r²SCAN+rVV10 is typically 20 to 30% too narrow, by our tests."], "values": {"gap_slope_with_pressure_meV_per_GPa": -202, "gap_slope_with_log_volume_eV": 3.22, "least_direct_gap_slope_with_log_volume_eV": 3.21, "hydrostatic_bulk_modulus_GPa": 15.9}, "structure": {"cell": {"a": 13.958, "b": 10.515, "c": 10.262, "beta": 116.22}, "sites": [["Zn", "8f", 0.0861, 0.141, 0.4573], ["C", "8f", 0.1177, 0.3685, 0.9317], ["C", "8f", 0.123, 0.419, 0.3947], ["P", "8f", 0.1472, 0.0295, 0.2255], ["O", "8f", 0.0696, 0.1245, 0.1158], ["O", "8f", 0.1455, 0.1021, 0.6612], ["O", "8f", 0.1338, 0.0153, 0.3641], ["N", "8f", 0.1045, 0.3828, 0.0523], ["N", "8f", 0.1203, 0.3116, 0.4229], ["N", "8f", 0.1205, 0.2524, 0.8846], ["N", "8f", 0.1266, 0.4672, 0.8539], ["H", "8f", 0.1021, 0.3039, 0.108], ["H", "8f", 0.1096, 0.469, 0.0977], ["H", "8f", 0.1126, 0.175, 0.9377], ["H", "8f", 0.129, 0.2359, 0.793], ["H", "8f", 0.248, 0.0831, 0.2632]], "relaxed_in": "r²SCAN+rVV10", "starting_structure": "a measured one from the Crystallography Open Database"}, "ground_state": {"method": "r²SCAN+rVV10", "program": "dft", "energy_above_hull_meV_per_atom": 122, "band_gap_eV": 4.79, "magnetic_order": "none"}, "notes_on_the_results": {"notes": ["With 2% less and more volume (steps of 0.02 in ln V), and the shape and atoms relaxed, the pressure changes by +0.35 and −0.29 GPa, which is a bulk modulus of 15.9 GPa. Each 1% of volume changes a by 0.55%, b by 0.13% and c by 0.09%, and the angles too.", "The r²SCAN+rVV10 gap changes by −67 meV when squeezed and by +62 meV when stretched, so dE/d ln V is 3.22 eV and dE/dP is −202.3 meV per GPa.", "The least direct gap changes by −67 meV when squeezed and by +62 meV when stretched, so its dE/d ln V is 3.21 eV and its dE/dP is −201.5 meV per GPa.", "The remaining notes are on the crystal's structure and ground state.", "Its volume ends 6% smaller than in the measured structure from which it began. The calculation leaves out thermal and zero-point expansion."]}, "run_times": {"this_property": ["r²SCAN+rVV10 relaxation in a fixed cell, 9 runs (64 atoms, 60 k-points): from 44 s (1 step) to 2.8 min (7 steps) on 16 vCPUs (Intel Xeon), summing to 16 min.", "r²SCAN+rVV10 single point with band energies, 3 runs (64 atoms, 18 k-points): from 30 s (bands at 23 k-points) to 59 s (bands at 27 k-points) on 16 vCPUs (Intel Xeon), summing to 2.0 min.", "Together these used 4.9 vCPU-hours."]}}